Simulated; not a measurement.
{"material": "amorphous P₀.₉Mg₀.₁O₂.₃₅ on GaN", "family": "amorphous insulators on GaN and silicon carbide", "design": {"channel": "GaN", "host": "P", "guest": "Mg", "share": 0.1, "nitrogen": 0}, "what": "one periodic stack of amorphous P₀.₉Mg₀.₁O₂.₃₅ and GaN(0001), with two interfaces", "formula": "Ga120Mg3H18N120O87P30", "method": "Quenched from the melt with the learned potential PET-MAD, and partly relaxed in r²SCAN with the channel's inner planes held. The barriers use this stack's line-up, HSE06 edges for the channel, and dielectric-dependent PBE0 edges for the vibrating glass. The channel is two mirrored halves, whose backs are capped with hydrogen and face each other across a gap.", "check_against_measurements": {"summary": "Barriers for holes were compared with 18 photoemission values from three groups, mostly of simple oxides on GaN. A change of insulator within one group's values was 0.63 eV off, against 1.03 eV for predicting no change, but among the metal oxides alone it was hardly better than predicting no change. Barriers for electrons failed the same check (1.6 eV off, no better than no change), and oxynitrides, the interface's own dipole and the other properties are unchecked.", "properties": {"barrier for holes": {"bar": "missed, with an error in a change of 0.63 eV, where 0.5 was allowed and predicting no change gives 1.03", "least_change_taken_as_resolved": "0.65 eV"}}, "failed": {"barrier for electrons": "an error in a change of 1.63 eV, against a bar of 0.50 and 1.60 for predicting no change"}}, "known_limit": "Against 12 measured cases on GaN and SiC, ten of this method's conduction edges were within about 0.8 eV, as often high as low. MgO's was about 3 eV too low, and that of an oxide of Al and Ti 1.5 eV too high. So a change in the barrier for electrons between insulators was no better than predicting none.", "caveats": ["By our own rule, a cell is partly crystallised if its cations' strongest Bragg peak is over half a perfect crystal's. Glassy ones have 0.15 to 0.4 of it, and some lie between.", "The hybrid's gaps of these glasses can miss those of real films by about 2 eV either way. Silica's is 9.9 eV against a measured 8.9 (Afanas'ev and Stesmans, 2000), and MgO's barriers on GaN are 2.3 eV for holes and 0.1 for electrons, against a measured 1.2 and 2.8 (Supardan and colleagues, 2019)."], "quench_ps": 13.8, "partly_crystallised": false, "strongest_bragg_peak_of_the_cations": 0.231, "barriers_ev": {"electrons": null, "holes": null}, "r2scan_gap_at_one_k_point_ev": 0.09, "largest_force_left_ev_angstrom": 0.14, "structure_from_learned_potential": {"lattice_angstrom": [[9.567, 5.524, 0.0], [-9.567, 5.524, 0.0], [0.0, 0.0, 50.039]], "sites_fractional": [["Ga", 0.9909, 0.4887, 0.5575], ["Ga", 0.1704, 0.8351, 0.559], ["Ga", 0.0012, 0.0009, 0.5588], ["Ga", 0.1714, 0.3344, 0.5602], ["Ga", 0.3338, 0.6688, 0.5591], ["Ga", 0.3346, 0.1653, 0.557], ["Ga", 0.4963, 0.4985, 0.5618], ["Ga", 0.6737, 0.8366, 0.5615], ["Ga", 0.503, 0.0027, 0.5606], ["Ga", 0.6652, 0.3326, 0.5596], ["Ga", 0.8402, 0.6641, 0.5611], ["Ga", 0.8362, 0.1637, 0.5604], ["N", 0.1611, 0.6612, 0.548], ["N", 0.3364, 0.9975, 0.5462], ["N", 0.1682, 0.1669, 0.5473], ["N", 0.3348, 0.5037, 0.5475], ["N", 0.505, 0.8359, 0.5489], ["N", 0.5002, 0.337, 0.547], ["N", 0.6697, 0.6651, 0.5507], ["N", 0.8343, 0.9986, 0.5462], ["N", 0.6709, 0.1677, 0.5481], ["N", 0.8284, 0.4974, 0.5462], ["N", 0.0023, 0.833, 0.5482], ["N", 0.0028, 0.3287, 0.5476], ["Ga", 0.166, 0.666, 0.5084], ["Ga", 0.3342, 0.9995, 0.5078], ["Ga", 0.1665, 0.1668, 0.5082], ["Ga", 0.3338, 0.5003, 0.5086], ["Ga", 0.5016, 0.8345, 0.509], ["Ga", 0.5007, 0.3349, 0.5083], ["Ga", 0.667, 0.6664, 0.5098], ["Ga", 0.8329, 0.9998, 0.5081], ["Ga", 0.6675, 0.1668, 0.5088], ["Ga", 0.8319, 0.4998, 0.5078], ["Ga", 0.0, 0.8331, 0.5086], ["Ga", 0.0003, 0.3318, 0.5084], ["N", 0.0, 0.5, 0.496], ["N", 0.1667, 0.8333, 0.496], ["N", 0.0, 0.0, 0.496], ["N", 0.1667, 0.3333, 0.496], ["N", 0.3333, 0.6667, 0.496], ["N", 0.3333, 0.1667, 0.496], ["N", 0.5, 0.5, 0.496], ["N", 0.6667, 0.8333, 0.496], ["N", 0.5, 0.0, 0.496], ["N", 0.6667, 0.3333, 0.496], ["N", 0.8333, 0.6667, 0.496], ["N", 0.8333, 0.1667, 0.496], ["Ga", 0.0, 0.5, 0.4569], ["Ga", 0.1667, 0.8333, 0.4569], ["Ga", 0.0, 0.0, 0.4569], ["Ga", 0.1667, 0.3333, 0.4569], ["Ga", 0.3333, 0.6667, 0.4569], ["Ga", 0.3333, 0.1667, 0.4569], ["Ga", 0.5, 0.5, 0.4569], ["Ga", 0.6667, 0.8333, 0.4569], ["Ga", 0.5, 0.0, 0.4569], ["Ga", 0.6667, 0.3333, 0.4569], ["Ga", 0.8333, 0.6667, 0.4569], ["Ga", 0.8333, 0.1667, 0.4569], ["N", 0.1667, 0.6667, 0.4441], ["N", 0.3333, 1.0, 0.4441], ["N", 0.1667, 0.1667, 0.4441], ["N", 0.3333, 0.5, 0.4441], ["N", 0.5, 0.8333, 0.4441], ["N", 0.5, 0.3333, 0.4441], ["N", 0.6667, 0.6667, 0.4441], ["N", 0.8333, 1.0, 0.4441], ["N", 0.6667, 0.1667, 0.4441], ["N", 0.8333, 0.5, 0.4441], ["N", 0.0, 0.8333, 0.4441], ["N", 1.0, 0.3333, 0.4441], ["Ga", 0.1667, 0.6667, 0.405], ["Ga", 0.3333, 1.0, 0.405], ["Ga", 0.1667, 0.1667, 0.405], ["Ga", 0.3333, 0.5, 0.405], ["Ga", 0.5, 0.8333, 0.405], ["Ga", 0.5, 0.3333, 0.405], ["Ga", 0.6667, 0.6667, 0.405], ["Ga", 0.8333, 1.0, 0.405], ["Ga", 0.6667, 0.1667, 0.405], ["Ga", 0.8333, 0.5, 0.405], ["Ga", 0.0, 0.8333, 0.405], ["Ga", 1.0, 0.3333, 0.405], ["N", 0.0, 0.5, 0.3922], ["N", 0.1667, 0.8333, 0.3922], ["N", 0.0, 0.0, 0.3922], ["N", 0.1667, 0.3333, 0.3922], ["N", 0.3333, 0.6667, 0.3922], ["N", 0.3333, 0.1667, 0.3922], ["N", 0.5, 0.5, 0.3922], ["N", 0.6667, 0.8333, 0.3922], ["N", 0.5, 0.0, 0.3922], ["N", 0.6667, 0.3333, 0.3922], ["N", 0.8333, 0.6667, 0.3922], ["N", 0.8333, 0.1667, 0.3922], ["Ga", 0.0, 0.5, 0.3531], ["Ga", 0.1667, 0.8333, 0.3531], ["Ga", 0.0, 0.0, 0.3531], ["Ga", 0.1667, 0.3333, 0.3531], ["Ga", 0.3333, 0.6667, 0.3531], ["Ga", 0.3333, 0.1667, 0.3531], ["Ga", 0.5, 0.5, 0.3531], ["Ga", 0.6667, 0.8333, 0.3531], ["Ga", 0.5, 0.0, 0.3531], ["Ga", 0.6667, 0.3333, 0.3531], ["Ga", 0.8333, 0.6667, 0.3531], ["Ga", 0.8333, 0.1667, 0.3531], ["N", 0.1667, 0.6667, 0.3403], ["N", 0.3333, 1.0, 0.3403], ["N", 0.1667, 0.1667, 0.3403], ["N", 0.3333, 0.5, 0.3403], ["N", 0.5, 0.8333, 0.3403], ["N", 0.5, 0.3333, 0.3403], ["N", 0.6667, 0.6667, 0.3403], ["N", 0.8333, 1.0, 0.3403], ["N", 0.6667, 0.1667, 0.3403], ["N", 0.8333, 0.5, 0.3403], ["N", 0.0, 0.8333, 0.3403], ["N", 1.0, 0.3333, 0.3403], ["H", 0.3333, 1.0, 0.3199], ["H", 0.1667, 0.1667, 0.3199], ["H", 0.3333, 0.5, 0.3199], ["H", 0.5, 0.8333, 0.3199], ["H", 0.6667, 0.6667, 0.3199], ["H", 0.6667, 0.1667, 0.3199], ["H", 0.8333, 0.5, 0.3199], ["H", 0.0, 0.8333, 0.3199], ["H", 1.0, 0.3333, 0.3199], ["Ga", 0.9961, 0.5062, 0.998], ["Ga", 0.1731, 0.8338, 0.9987], ["Ga", 0.0051, 0.0036, 0.9998], ["Ga", 0.1668, 0.3317, 0.0013], ["Ga", 0.3343, 0.6618, 0.9986], ["Ga", 0.3334, 0.1708, 0.0018], ["Ga", 0.5051, 0.5082, 0.9995], ["Ga", 0.6671, 0.8272, 0.9972], ["Ga", 0.5031, 0.002, 0.0009], ["Ga", 0.6637, 0.3318, 0.0012], ["Ga", 0.8355, 0.6679, 0.0036], ["Ga", 0.836, 0.1645, 0.999], ["N", 0.1667, 0.6661, 0.0123], ["N", 0.336, 0.002, 0.0122], ["N", 0.1664, 0.167, 0.0151], ["N", 0.3339, 0.4989, 0.0126], ["N", 0.501, 0.8326, 0.0112], ["N", 0.5007, 0.3381, 0.0132], ["N", 0.6695, 0.6694, 0.0139], ["N", 0.835, 0.9993, 0.0125], ["N", 0.6707, 0.1675, 0.0124], ["N", 0.8302, 0.4966, 0.0138], ["N", 0.0084, 0.8369, 0.0121], ["N", 0.9985, 0.3377, 0.0106], ["Ga", 0.1664, 0.6664, 0.0513], ["Ga", 0.3332, 0.9998, 0.0517], ["Ga", 0.1662, 0.1664, 0.0528], ["Ga", 0.3336, 0.5, 0.0517], ["Ga", 0.5006, 0.8326, 0.0511], ["Ga", 0.5001, 0.3347, 0.0521], ["Ga", 0.6663, 0.6674, 0.0523], ["Ga", 0.8336, 0.9997, 0.0513], ["Ga", 0.6679, 0.1669, 0.0518], ["Ga", 0.8334, 0.499, 0.0524], ["Ga", 0.0024, 0.8352, 0.0517], ["Ga", 0.9994, 0.3342, 0.051], ["N", 0.0, 0.5, 0.0647], ["N", 0.1667, 0.8333, 0.0647], ["N", 0.0, 0.0, 0.0647], ["N", 0.1667, 0.3333, 0.0647], ["N", 0.3333, 0.6667, 0.0647], ["N", 0.3333, 0.1667, 0.0647], ["N", 0.5, 0.5, 0.0647], ["N", 0.6667, 0.8333, 0.0647], ["N", 0.5, 0.0, 0.0647], ["N", 0.6667, 0.3333, 0.0647], ["N", 0.8333, 0.6667, 0.0647], ["N", 0.8333, 0.1667, 0.0647], ["Ga", 0.0, 0.5, 0.1038], ["Ga", 0.1667, 0.8333, 0.1038], ["Ga", 0.0, 0.0, 0.1038], ["Ga", 0.1667, 0.3333, 0.1038], ["Ga", 0.3333, 0.6667, 0.1038], ["Ga", 0.3333, 0.1667, 0.1038], ["Ga", 0.5, 0.5, 0.1038], ["Ga", 0.6667, 0.8333, 0.1038], ["Ga", 0.5, 0.0, 0.1038], ["Ga", 0.6667, 0.3333, 0.1038], ["Ga", 0.8333, 0.6667, 0.1038], ["Ga", 0.8333, 0.1667, 0.1038], ["N", 0.1667, 0.6667, 0.1166], ["N", 0.3333, 1.0, 0.1166], ["N", 0.1667, 0.1667, 0.1166], ["N", 0.3333, 0.5, 0.1166], ["N", 0.5, 0.8333, 0.1166], ["N", 0.5, 0.3333, 0.1166], ["N", 0.6667, 0.6667, 0.1166], ["N", 0.8333, 1.0, 0.1166], ["N", 0.6667, 0.1667, 0.1166], ["N", 0.8333, 0.5, 0.1166], ["N", 0.0, 0.8333, 0.1166], ["N", 1.0, 0.3333, 0.1166], ["Ga", 0.1667, 0.6667, 0.1557], ["Ga", 0.3333, 1.0, 0.1557], ["Ga", 0.1667, 0.1667, 0.1557], ["Ga", 0.3333, 0.5, 0.1557], ["Ga", 0.5, 0.8333, 0.1557], ["Ga", 0.5, 0.3333, 0.1557], ["Ga", 0.6667, 0.6667, 0.1557], ["Ga", 0.8333, 1.0, 0.1557], ["Ga", 0.6667, 0.1667, 0.1557], ["Ga", 0.8333, 0.5, 0.1557], ["Ga", 0.0, 0.8333, 0.1557], ["Ga", 1.0, 0.3333, 0.1557], ["N", 0.0, 0.5, 0.1685], ["N", 0.1667, 0.8333, 0.1685], ["N", 0.0, 0.0, 0.1685], ["N", 0.1667, 0.3333, 0.1685], ["N", 0.3333, 0.6667, 0.1685], ["N", 0.3333, 0.1667, 0.1685], ["N", 0.5, 0.5, 0.1685], ["N", 0.6667, 0.8333, 0.1685], ["N", 0.5, 0.0, 0.1685], ["N", 0.6667, 0.3333, 0.1685], ["N", 0.8333, 0.6667, 0.1685], ["N", 0.8333, 0.1667, 0.1685], ["Ga", 0.0, 0.5, 0.2076], ["Ga", 0.1667, 0.8333, 0.2076], ["Ga", 0.0, 0.0, 0.2076], ["Ga", 0.1667, 0.3333, 0.2076], ["Ga", 0.3333, 0.6667, 0.2076], ["Ga", 0.3333, 0.1667, 0.2076], ["Ga", 0.5, 0.5, 0.2076], ["Ga", 0.6667, 0.8333, 0.2076], ["Ga", 0.5, 0.0, 0.2076], ["Ga", 0.6667, 0.3333, 0.2076], ["Ga", 0.8333, 0.6667, 0.2076], ["Ga", 0.8333, 0.1667, 0.2076], ["N", 0.1667, 0.6667, 0.2204], ["N", 0.3333, 1.0, 0.2204], ["N", 0.1667, 0.1667, 0.2204], ["N", 0.3333, 0.5, 0.2204], ["N", 0.5, 0.8333, 0.2204], ["N", 0.5, 0.3333, 0.2204], ["N", 0.6667, 0.6667, 0.2204], ["N", 0.8333, 1.0, 0.2204], ["N", 0.6667, 0.1667, 0.2204], ["N", 0.8333, 0.5, 0.2204], ["N", 0.0, 0.8333, 0.2204], ["N", 1.0, 0.3333, 0.2204], ["H", 0.3333, 1.0, 0.2408], ["H", 0.1667, 0.1667, 0.2408], ["H", 0.3333, 0.5, 0.2408], ["H", 0.5, 0.8333, 0.2408], ["H", 0.6667, 0.6667, 0.2408], ["H", 0.6667, 0.1667, 0.2408], ["H", 0.8333, 0.5, 0.2408], ["H", 0.0, 0.8333, 0.2408], ["H", 1.0, 0.3333, 0.2408], ["O", 0.0833, 0.0269, 0.6575], ["O", 0.4152, 0.7739, 0.8213], ["O", 0.6169, 0.4695, 0.8329], ["O", 0.2561, 0.5042, 0.8202], ["O", 0.2985, 0.7922, 0.6389], ["O", 0.496, 0.6047, 0.8386], ["O", 0.6911, 0.3601, 0.7351], ["O", 0.9596, 0.5412, 0.9625], ["O", 0.164, 0.6546, 0.9206], ["O", 0.513, 0.6632, 0.9711], ["P", 0.1588, 0.9643, 0.8753], ["O", 0.8963, 0.0412, 0.6871], ["O", 0.1905, 0.3676, 0.8833], ["O", 0.983, 0.5674, 0.8854], ["O", 0.3643, 0.7265, 0.7576], ["P", 0.8905, 0.6162, 0.9475], ["O", 0.255, 0.9505, 0.6634], ["P", 0.5206, 0.9809, 0.935], ["P", 0.3247, 0.4211, 0.6156], ["O", 0.754, 0.4909, 0.9322], ["O", 0.2096, 0.8473, 0.5959], ["O", 0.5916, 0.7174, 0.7461], ["Mg", 0.5026, 0.1979, 0.8894], ["P", 0.2242, 0.796, 0.6671], ["P", 0.349, 0.402, 0.7252], ["O", 0.1993, 0.1972, 0.9245], ["O", 0.9833, 0.002, 0.5954], ["O", 0.2836, 0.757, 0.6888], ["O", 0.9591, 0.1375, 0.8769], ["P", 0.6061, 0.3887, 0.9435], ["O", 0.2364, 0.6636, 0.8718], ["P", 0.9125, 0.9889, 0.8926], ["O", 0.9797, 0.3629, 0.8619], ["O", 0.4639, 0.615, 0.79], ["P", 0.4319, 0.2844, 0.6511], ["O", 0.4243, 0.1649, 0.728], ["O", 0.4994, 0.4174, 0.7211], ["O", 0.1975, 0.3475, 0.5967], ["P", 0.1945, 0.0376, 0.6782], ["O", 0.1051, 0.9349, 0.8481], ["O", 0.7785, 0.3166, 0.8933], ["O", 0.8238, 0.6691, 0.9677], ["P", 0.9746, 0.0903, 0.6625], ["O", 0.4584, 0.2938, 0.7649], ["O", 0.354, 0.4972, 0.7476], ["P", 0.1448, 0.6839, 0.8897], ["O", 0.8715, 0.5041, 0.6382], ["O", 0.4713, 0.1767, 0.6361], ["O", 0.0622, 0.2396, 0.6542], ["P", 0.8807, 0.4166, 0.8744], ["O", 0.5076, 0.0669, 0.9142], ["Mg", 0.3382, 0.3633, 0.9058], ["O", 0.1721, 0.3052, 0.9655], ["O", 0.5506, 0.4772, 0.9594], ["P", 0.4099, 0.6428, 0.8169], ["O", 0.388, 0.5184, 0.9298], ["P", 0.9326, 0.5438, 0.6103], ["O", 0.0973, 0.6074, 0.6137], ["P", 0.8553, 0.0055, 0.6069], ["O", 0.7628, 0.8916, 0.9636], ["O", 0.819, 0.4476, 0.8491], ["O", 0.9727, 0.7179, 0.927], ["O", 0.7882, 0.8811, 0.8798], ["P", 0.4547, 0.6648, 0.7587], ["O", 0.837, 0.1462, 0.9604], ["P", 0.6669, 0.3491, 0.8338], ["O", 0.0569, 0.0416, 0.9638], ["O", 0.5529, 0.4138, 0.6589], ["O", 0.6162, 0.3058, 0.596], ["O", 0.8508, 0.526, 0.688], ["P", 0.252, 0.7331, 0.9456], ["O", 0.3537, 0.1503, 0.593], ["P", 0.0651, 0.2866, 0.8672], ["O", 0.3377, 0.7094, 0.5957], ["O", 0.0452, 0.9768, 0.8951], ["O", 0.8649, 0.006, 0.6375], ["O", 0.3299, 0.1903, 0.6737], ["O", 0.1554, 0.0032, 0.7058], ["O", 0.9035, 0.4226, 0.5918], ["O", 0.5073, 0.0439, 0.5978], ["P", 0.3184, 0.1628, 0.7513], ["O", 0.2543, 0.2474, 0.736], ["Mg", 0.1842, 0.4252, 0.6697], ["O", 0.0993, 0.2634, 0.8375], ["P", 0.1855, 0.1812, 0.9541], ["O", 0.5238, 0.0169, 0.9639], ["O", 0.3074, 0.5053, 0.6368], ["P", 0.9546, 0.5443, 0.6686], ["O", 0.2978, 0.0868, 0.8824], ["O", 0.6556, 0.9713, 0.9283], ["O", 0.7195, 0.8726, 0.5979], ["O", 0.6481, 0.692, 0.9264], ["P", 0.2408, 0.7457, 0.6105], ["P", 0.2217, 0.3477, 0.8163], ["O", 0.4, 0.8232, 0.9314], ["O", 0.466, 0.4246, 0.8741], ["P", 0.5264, 0.6059, 0.9431], ["P", 0.5463, 0.3194, 0.7374], ["O", 0.4593, 0.4962, 0.5984], ["O", 0.8518, 0.1354, 0.5966], ["O", 0.0628, 0.7122, 0.6613], ["O", 0.897, 0.0351, 0.9224], ["O", 0.8987, 0.647, 0.5967], ["O", 0.2155, 0.8301, 0.9607], ["O", 0.3185, 0.1846, 0.9656], ["O", 0.5709, 0.2421, 0.8533], ["O", 0.3296, 0.2934, 0.6301], ["O", 0.0461, 0.4817, 0.6676], ["O", 0.2572, 0.6262, 0.9634], ["P", 0.7912, 0.0102, 0.9454], ["P", 0.4887, 0.1687, 0.6052], ["O", 0.6921, 0.3207, 0.8067], ["O", 0.1852, 0.288, 0.7899], ["O", 0.2235, 0.038, 0.7653], ["O", 0.5115, 0.3223, 0.9201], ["O", 0.6236, 0.2991, 0.9644], ["P", 0.4859, 0.4619, 0.8456], ["O", 0.2938, 0.4185, 0.6993], ["O", 0.3565, 0.3491, 0.8284], ["O", 0.1558, 0.829, 0.8897]]}, "structure_after_r2scan": {"lattice_angstrom": [[9.567, 5.524, 0.0], [-9.567, 5.524, 0.0], [0.0, 0.0, 50.039]], "sites_fractional": [["Ga", 0.99, 0.4883, 0.5581], ["Ga", 0.1697, 0.8351, 0.5595], ["Ga", 0.0007, 0.0008, 0.5592], ["Ga", 0.1712, 0.3347, 0.5608], ["Ga", 0.3332, 0.6691, 0.5598], ["Ga", 0.3338, 0.1651, 0.5575], ["Ga", 0.4958, 0.4987, 0.5623], ["Ga", 0.6732, 0.8364, 0.562], ["Ga", 0.5025, 0.0029, 0.5612], ["Ga", 0.6644, 0.3321, 0.56], ["Ga", 0.8398, 0.6639, 0.5614], ["Ga", 0.8358, 0.1636, 0.561], ["N", 0.1603, 0.6611, 0.5483], ["N", 0.336, 0.9975, 0.5464], ["N", 0.1677, 0.1671, 0.5475], ["N", 0.3346, 0.5043, 0.5477], ["N", 0.5046, 0.8361, 0.5493], ["N", 0.4994, 0.3369, 0.5472], ["N", 0.6694, 0.6651, 0.5509], ["N", 0.8338, 0.9985, 0.5464], ["N", 0.6707, 0.1676, 0.5483], ["N", 0.8278, 0.4969, 0.5464], ["N", 0.0019, 0.8331, 0.5483], ["N", 0.0023, 0.3287, 0.5479], ["Ga", 0.1659, 0.6659, 0.5087], ["Ga", 0.3342, 0.9995, 0.508], ["Ga", 0.1665, 0.167, 0.5084], ["Ga", 0.3337, 0.5004, 0.5088], ["Ga", 0.5016, 0.8346, 0.5093], ["Ga", 0.5005, 0.3349, 0.5085], ["Ga", 0.6669, 0.6663, 0.5099], ["Ga", 0.8329, 0.9998, 0.5083], ["Ga", 0.6675, 0.1668, 0.509], ["Ga", 0.8318, 0.4997, 0.508], ["Ga", 1.0, 0.8332, 0.5088], ["Ga", 0.0003, 0.3318, 0.5087], ["N", 0.0, 0.5, 0.496], ["N", 0.1667, 0.8333, 0.496], ["N", 0.0, 0.0, 0.496], ["N", 0.1667, 0.3333, 0.496], ["N", 0.3333, 0.6667, 0.496], ["N", 0.3333, 0.1667, 0.496], ["N", 0.5, 0.5, 0.496], ["N", 0.6667, 0.8333, 0.496], ["N", 0.5, 0.0, 0.496], ["N", 0.6667, 0.3333, 0.496], ["N", 0.8333, 0.6667, 0.496], ["N", 0.8333, 0.1667, 0.496], ["Ga", 0.0, 0.5, 0.4569], ["Ga", 0.1667, 0.8333, 0.4569], ["Ga", 0.0, 0.0, 0.4569], ["Ga", 0.1667, 0.3333, 0.4569], ["Ga", 0.3333, 0.6667, 0.4569], ["Ga", 0.3333, 0.1667, 0.4569], ["Ga", 0.5, 0.5, 0.4569], ["Ga", 0.6667, 0.8333, 0.4569], ["Ga", 0.5, 0.0, 0.4569], ["Ga", 0.6667, 0.3333, 0.4569], ["Ga", 0.8333, 0.6667, 0.4569], ["Ga", 0.8333, 0.1667, 0.4569], ["N", 0.1667, 0.6667, 0.4441], ["N", 0.3333, 1.0, 0.4441], ["N", 0.1667, 0.1667, 0.4441], ["N", 0.3333, 0.5, 0.4441], ["N", 0.5, 0.8333, 0.4441], ["N", 0.5, 0.3333, 0.4441], ["N", 0.6667, 0.6667, 0.4441], ["N", 0.8333, 1.0, 0.4441], ["N", 0.6667, 0.1667, 0.4441], ["N", 0.8333, 0.5, 0.4441], ["N", 0.0, 0.8333, 0.4441], ["N", 1.0, 0.3333, 0.4441], ["Ga", 0.1667, 0.6667, 0.405], ["Ga", 0.3333, 1.0, 0.405], ["Ga", 0.1667, 0.1667, 0.405], ["Ga", 0.3333, 0.5, 0.405], ["Ga", 0.5, 0.8333, 0.405], ["Ga", 0.5, 0.3333, 0.405], ["Ga", 0.6667, 0.6667, 0.405], ["Ga", 0.8333, 1.0, 0.405], ["Ga", 0.6667, 0.1667, 0.405], ["Ga", 0.8333, 0.5, 0.405], ["Ga", 0.0, 0.8333, 0.405], ["Ga", 1.0, 0.3333, 0.405], ["N", 0.0, 0.5, 0.3922], ["N", 0.1667, 0.8333, 0.3922], ["N", 0.0, 0.0, 0.3922], ["N", 0.1667, 0.3333, 0.3922], ["N", 0.3333, 0.6667, 0.3922], ["N", 0.3333, 0.1667, 0.3922], ["N", 0.5, 0.5, 0.3922], ["N", 0.6667, 0.8333, 0.3922], ["N", 0.5, 0.0, 0.3922], ["N", 0.6667, 0.3333, 0.3922], ["N", 0.8333, 0.6667, 0.3922], ["N", 0.8333, 0.1667, 0.3922], ["Ga", 0.0, 0.5, 0.3531], ["Ga", 0.1667, 0.8333, 0.3531], ["Ga", 0.0, 0.0, 0.3531], ["Ga", 0.1667, 0.3333, 0.3531], ["Ga", 0.3333, 0.6667, 0.3531], ["Ga", 0.3333, 0.1667, 0.3531], ["Ga", 0.5, 0.5, 0.3531], ["Ga", 0.6667, 0.8333, 0.3531], ["Ga", 0.5, 0.0, 0.3531], ["Ga", 0.6667, 0.3333, 0.3531], ["Ga", 0.8333, 0.6667, 0.3531], ["Ga", 0.8333, 0.1667, 0.3531], ["N", 0.1667, 0.6667, 0.3403], ["N", 0.3333, 1.0, 0.3403], ["N", 0.1667, 0.1667, 0.3403], ["N", 0.3333, 0.5, 0.3403], ["N", 0.5, 0.8333, 0.3403], ["N", 0.5, 0.3333, 0.3403], ["N", 0.6667, 0.6667, 0.3403], ["N", 0.8333, 1.0, 0.3403], ["N", 0.6667, 0.1667, 0.3403], ["N", 0.8333, 0.5, 0.3403], ["N", 0.0, 0.8333, 0.3403], ["N", 1.0, 0.3333, 0.3403], ["H", 0.3333, 1.0, 0.3199], ["H", 0.1667, 0.1667, 0.3199], ["H", 0.3333, 0.5, 0.3199], ["H", 0.5, 0.8333, 0.3199], ["H", 0.6667, 0.6667, 0.3199], ["H", 0.6667, 0.1667, 0.3199], ["H", 0.8333, 0.5, 0.3199], ["H", 0.0, 0.8333, 0.3199], ["H", 1.0, 0.3333, 0.3199], ["Ga", 0.9953, 0.5069, 0.9982], ["Ga", 0.1727, 0.833, 0.999], ["Ga", 0.0041, 0.0024, 0.0001], ["Ga", 0.1647, 0.3303, 0.0013], ["Ga", 0.3318, 0.6584, 0.9986], ["Ga", 0.3319, 0.1703, 0.0017], ["Ga", 0.5031, 0.5096, 0.9992], ["Ga", 0.6651, 0.829, 0.9976], ["Ga", 0.5009, 0.0018, 0.0007], ["Ga", 0.6629, 0.3323, 0.0011], ["Ga", 0.8336, 0.6675, 0.0037], ["Ga", 0.8344, 0.1648, 0.999], ["N", 0.1658, 0.6657, 0.0127], ["N", 0.3348, 0.002, 0.0125], ["N", 0.1651, 0.1662, 0.0152], ["N", 0.331, 0.4965, 0.0131], ["N", 0.4982, 0.8317, 0.0111], ["N", 0.4995, 0.3386, 0.013], ["N", 0.6682, 0.6706, 0.014], ["N", 0.8344, 0.9994, 0.0125], ["N", 0.669, 0.1672, 0.0125], ["N", 0.829, 0.4968, 0.014], ["N", 0.0072, 0.8359, 0.0123], ["N", 0.9973, 0.3377, 0.0107], ["Ga", 0.1663, 0.6663, 0.0513], ["Ga", 0.3331, 0.9999, 0.0517], ["Ga", 0.1662, 0.1665, 0.0528], ["Ga", 0.3332, 0.4997, 0.0518], ["Ga", 0.4999, 0.8325, 0.0509], ["Ga", 0.4999, 0.3348, 0.0518], ["Ga", 0.666, 0.6674, 0.0522], ["Ga", 0.8336, 0.9998, 0.0512], ["Ga", 0.6676, 0.1668, 0.0517], ["Ga", 0.8331, 0.499, 0.0523], ["Ga", 0.0024, 0.835, 0.0516], ["Ga", 0.9993, 0.3344, 0.0508], ["N", 0.0, 0.5, 0.0647], ["N", 0.1667, 0.8333, 0.0647], ["N", 0.0, 0.0, 0.0647], ["N", 0.1667, 0.3333, 0.0647], ["N", 0.3333, 0.6667, 0.0647], ["N", 0.3333, 0.1667, 0.0647], ["N", 0.5, 0.5, 0.0647], ["N", 0.6667, 0.8333, 0.0647], ["N", 0.5, 0.0, 0.0647], ["N", 0.6667, 0.3333, 0.0647], ["N", 0.8333, 0.6667, 0.0647], ["N", 0.8333, 0.1667, 0.0647], ["Ga", 0.0, 0.5, 0.1038], ["Ga", 0.1667, 0.8333, 0.1038], ["Ga", 0.0, 0.0, 0.1038], ["Ga", 0.1667, 0.3333, 0.1038], ["Ga", 0.3333, 0.6667, 0.1038], ["Ga", 0.3333, 0.1667, 0.1038], ["Ga", 0.5, 0.5, 0.1038], ["Ga", 0.6667, 0.8333, 0.1038], ["Ga", 0.5, 0.0, 0.1038], ["Ga", 0.6667, 0.3333, 0.1038], ["Ga", 0.8333, 0.6667, 0.1038], ["Ga", 0.8333, 0.1667, 0.1038], ["N", 0.1667, 0.6667, 0.1166], ["N", 0.3333, 1.0, 0.1166], ["N", 0.1667, 0.1667, 0.1166], ["N", 0.3333, 0.5, 0.1166], ["N", 0.5, 0.8333, 0.1166], ["N", 0.5, 0.3333, 0.1166], ["N", 0.6667, 0.6667, 0.1166], ["N", 0.8333, 1.0, 0.1166], ["N", 0.6667, 0.1667, 0.1166], ["N", 0.8333, 0.5, 0.1166], ["N", 0.0, 0.8333, 0.1166], ["N", 1.0, 0.3333, 0.1166], ["Ga", 0.1667, 0.6667, 0.1557], ["Ga", 0.3333, 1.0, 0.1557], ["Ga", 0.1667, 0.1667, 0.1557], ["Ga", 0.3333, 0.5, 0.1557], ["Ga", 0.5, 0.8333, 0.1557], ["Ga", 0.5, 0.3333, 0.1557], ["Ga", 0.6667, 0.6667, 0.1557], ["Ga", 0.8333, 1.0, 0.1557], ["Ga", 0.6667, 0.1667, 0.1557], ["Ga", 0.8333, 0.5, 0.1557], ["Ga", 0.0, 0.8333, 0.1557], ["Ga", 1.0, 0.3333, 0.1557], ["N", 0.0, 0.5, 0.1685], ["N", 0.1667, 0.8333, 0.1685], ["N", 0.0, 0.0, 0.1685], ["N", 0.1667, 0.3333, 0.1685], ["N", 0.3333, 0.6667, 0.1685], ["N", 0.3333, 0.1667, 0.1685], ["N", 0.5, 0.5, 0.1685], ["N", 0.6667, 0.8333, 0.1685], ["N", 0.5, 0.0, 0.1685], ["N", 0.6667, 0.3333, 0.1685], ["N", 0.8333, 0.6667, 0.1685], ["N", 0.8333, 0.1667, 0.1685], ["Ga", 0.0, 0.5, 0.2076], ["Ga", 0.1667, 0.8333, 0.2076], ["Ga", 0.0, 0.0, 0.2076], ["Ga", 0.1667, 0.3333, 0.2076], ["Ga", 0.3333, 0.6667, 0.2076], ["Ga", 0.3333, 0.1667, 0.2076], ["Ga", 0.5, 0.5, 0.2076], ["Ga", 0.6667, 0.8333, 0.2076], ["Ga", 0.5, 0.0, 0.2076], ["Ga", 0.6667, 0.3333, 0.2076], ["Ga", 0.8333, 0.6667, 0.2076], ["Ga", 0.8333, 0.1667, 0.2076], ["N", 0.1667, 0.6667, 0.2204], ["N", 0.3333, 1.0, 0.2204], ["N", 0.1667, 0.1667, 0.2204], ["N", 0.3333, 0.5, 0.2204], ["N", 0.5, 0.8333, 0.2204], ["N", 0.5, 0.3333, 0.2204], ["N", 0.6667, 0.6667, 0.2204], ["N", 0.8333, 1.0, 0.2204], ["N", 0.6667, 0.1667, 0.2204], ["N", 0.8333, 0.5, 0.2204], ["N", 0.0, 0.8333, 0.2204], ["N", 1.0, 0.3333, 0.2204], ["H", 0.3333, 1.0, 0.2408], ["H", 0.1667, 0.1667, 0.2408], ["H", 0.3333, 0.5, 0.2408], ["H", 0.5, 0.8333, 0.2408], ["H", 0.6667, 0.6667, 0.2408], ["H", 0.6667, 0.1667, 0.2408], ["H", 0.8333, 0.5, 0.2408], ["H", 0.0, 0.8333, 0.2408], ["H", 1.0, 0.3333, 0.2408], ["O", 0.0841, 0.0304, 0.6586], ["O", 0.4365, 0.7535, 0.827], ["O", 0.5903, 0.4051, 0.8311], ["O", 0.2563, 0.4889, 0.8227], ["O", 0.2961, 0.7962, 0.6394], ["O", 0.4953, 0.5631, 0.8387], ["O", 0.6932, 0.4011, 0.7416], ["O", 0.9527, 0.5411, 0.9632], ["O", 0.1631, 0.6581, 0.9209], ["O", 0.5013, 0.6478, 0.9717], ["P", 0.1317, 0.9499, 0.8744], ["O", 0.9021, 0.0559, 0.6874], ["O", 0.1899, 0.3625, 0.881], ["O", 0.9862, 0.5753, 0.8848], ["O", 0.383, 0.7444, 0.7647], ["P", 0.8853, 0.6165, 0.9476], ["O", 0.2539, 0.9531, 0.6647], ["P", 0.5052, 0.978, 0.9352], ["P", 0.3239, 0.4215, 0.6161], ["O", 0.7513, 0.4933, 0.9318], ["O", 0.207, 0.8481, 0.5964], ["O", 0.5898, 0.7083, 0.7484], ["Mg", 0.4623, 0.1771, 0.8892], ["P", 0.2209, 0.7979, 0.6679], ["P", 0.3395, 0.4131, 0.7259], ["O", 0.1924, 0.1895, 0.9245], ["O", 0.9824, 0.0015, 0.5958], ["O", 0.278, 0.7556, 0.6894], ["O", 0.9506, 0.1416, 0.8782], ["P", 0.6051, 0.3851, 0.943], ["O", 0.2432, 0.674, 0.8729], ["P", 0.8938, 0.9886, 0.8922], ["O", 0.9852, 0.3709, 0.8613], ["O", 0.4575, 0.5924, 0.7909], ["P", 0.4334, 0.2865, 0.6516], ["O", 0.4331, 0.1904, 0.7321], ["O", 0.4934, 0.4368, 0.7233], ["O", 0.1967, 0.3469, 0.5972], ["P", 0.1963, 0.0427, 0.6794], ["O", 0.0707, 0.9002, 0.8482], ["O", 0.8158, 0.3222, 0.8995], ["O", 0.8161, 0.6672, 0.968], ["P", 0.9775, 0.0956, 0.6624], ["O", 0.4507, 0.3198, 0.7682], ["O", 0.336, 0.5114, 0.7468], ["P", 0.1459, 0.6901, 0.8897], ["O", 0.8689, 0.5062, 0.6386], ["O", 0.4699, 0.1763, 0.6365], ["O", 0.0637, 0.2424, 0.6526], ["P", 0.8874, 0.4165, 0.8774], ["O", 0.46, 0.0415, 0.9148], ["Mg", 0.3272, 0.3544, 0.9048], ["O", 0.1681, 0.2995, 0.9657], ["O", 0.5455, 0.4697, 0.9589], ["P", 0.4154, 0.6198, 0.8191], ["O", 0.3802, 0.5074, 0.9296], ["P", 0.9314, 0.5452, 0.6108], ["O", 0.0957, 0.6098, 0.6149], ["P", 0.8543, 0.0048, 0.6074], ["O", 0.7334, 0.894, 0.9627], ["O", 0.7999, 0.4321, 0.8548], ["O", 0.9727, 0.722, 0.9283], ["O", 0.7633, 0.8871, 0.8804], ["P", 0.4558, 0.6656, 0.7614], ["O", 0.8358, 0.1524, 0.9609], ["P", 0.665, 0.3089, 0.8378], ["O", 0.0491, 0.0365, 0.9641], ["O", 0.5554, 0.4154, 0.6592], ["O", 0.6146, 0.3062, 0.5964], ["O", 0.846, 0.5285, 0.6887], ["P", 0.2488, 0.7264, 0.9464], ["O", 0.3521, 0.1507, 0.5935], ["P", 0.059, 0.2836, 0.8662], ["O", 0.3357, 0.7107, 0.5964], ["O", 0.0188, 0.9633, 0.8943], ["O", 0.8649, 0.0051, 0.638], ["O", 0.3323, 0.1943, 0.6744], ["O", 0.1594, 0.0113, 0.7071], ["O", 0.9035, 0.4238, 0.5925], ["O", 0.5056, 0.0439, 0.5984], ["P", 0.3186, 0.1827, 0.7539], ["O", 0.2492, 0.2587, 0.7373], ["Mg", 0.1778, 0.4262, 0.6696], ["O", 0.0817, 0.2479, 0.8367], ["P", 0.179, 0.1744, 0.954], ["O", 0.5169, 0.0225, 0.964], ["O", 0.3062, 0.506, 0.6371], ["P", 0.9502, 0.547, 0.6694], ["O", 0.2655, 0.0835, 0.8792], ["O", 0.6512, 0.9959, 0.9269], ["O", 0.7185, 0.872, 0.5984], ["O", 0.6407, 0.688, 0.9272], ["P", 0.239, 0.7475, 0.6112], ["P", 0.2075, 0.3308, 0.8161], ["O", 0.4046, 0.8126, 0.9351], ["O", 0.4529, 0.3766, 0.8733], ["P", 0.5179, 0.5959, 0.9429], ["P", 0.5456, 0.3489, 0.7414], ["O", 0.4584, 0.4976, 0.5988], ["O", 0.8504, 0.1348, 0.5972], ["O", 0.0595, 0.7149, 0.662], ["O", 0.8855, 0.0329, 0.9229], ["O", 0.8973, 0.6478, 0.597], ["O", 0.2163, 0.826, 0.9617], ["O", 0.3111, 0.1762, 0.9657], ["O", 0.5747, 0.2041, 0.8582], ["O", 0.3305, 0.2954, 0.6307], ["O", 0.0399, 0.4825, 0.6686], ["O", 0.2438, 0.6139, 0.9643], ["P", 0.7792, 0.0178, 0.9448], ["P", 0.4871, 0.1689, 0.6057], ["O", 0.712, 0.2789, 0.813], ["O", 0.1711, 0.2816, 0.7891], ["O", 0.2278, 0.057, 0.7681], ["O", 0.5091, 0.3118, 0.9203], ["O", 0.6287, 0.3019, 0.9645], ["P", 0.4692, 0.4134, 0.8445], ["O", 0.2844, 0.4205, 0.6993], ["O", 0.3313, 0.3115, 0.8285], ["O", 0.1528, 0.8334, 0.891]]}, "definitions": "The barrier for holes is the channel's valence edge less the insulator's, and that for electrons is the insulator's conduction edge less the channel's. By our own rule, the glass's valence edge passes over one filled level for every 20 anions, which in oxides usually puts it 0.2 to 0.7 eV under the highest, and with nitrogen can put it further. Its conduction edge passes over up to as many empty levels that are spread over fewer than ten atoms.", "notes_on_the_results": {"why_null": "Most of this design's stacks have no gap, so charge can cross their interfaces and pin the line-up. The mean barriers are left null, as are those of each stack with no gap."}, "run_times": ["r²SCAN and HSE06 on the channel's crystal (4 atoms): 11 s on 16 vCPUs (Intel Xeon).", "melt, quench and vibrations of the glass with PET-MAD, 6 runs (111 atoms): 1,354 to 2,381 s each on 4 vCPUs (AMD EPYC, Intel Xeon).", "r²SCAN relaxation of the glass in the DFT code, 6 runs (111 atoms): 363 to 863 s each on 16 vCPUs (AMD EPYC, Intel Xeon).", "levels of the glass in the DFT code, once with HSE06 and twice with dielectric-dependent PBE0, 6 runs (111 atoms): 276 to 502 s each on 16 vCPUs (AMD EPYC, Intel Xeon).", "melt and quench of the insulator on the channel with PET-MAD, 10 runs (288 atoms): 919 to 1,738 s each on 16 vCPUs (AMD EPYC, Intel Xeon).", "r²SCAN relaxation of the stack in the DFT code, 10 runs (378 atoms): 528 to 1,301 s each on 16 vCPUs (AMD EPYC, Intel Xeon)."]}